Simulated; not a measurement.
{"formula": "SrCaCu2Sb2", "space_group": "P-3m1", "property": "Mössbauer parameters", "of": {"nucleus": "121Sb"}, "method": {"name": "r²SCAN", "program": "dft", "known_error": "In our tests its isomer shifts missed 16 measured ones by 0.5 mm/s on average, and its quadrupole couplings missed 83 measured ones of various elements, three of them Sb's, by 10% in the median."}, "notes": ["The parameters are for atoms at rest. Velocities are for the γ ray of 37.13 keV. The coupling is eQVzz, for the ground level's tabulated quadrupole moment Q of −543 mb (Stone, IAEA, INDC(NDS)-0833, 2021).", "The isomer shift is against InSb, from the density at the nucleus by a straight line that is fitted to the measured shifts of 16 sites. In our tests that line put InSb itself at +0.47 mm/s, and not at zero. How well it ranks similar crystals hasn't been tested.", "Spin–orbit coupling is left out, which can move the gradients at and beside Sb. In our tests it moved some heavy elements' by next to nothing, and Bi's in Bi₂Se₃ by over half."], "caution": "The crystal's structure or ground state is in some doubt; see the notes after the results.", "structure": {"cell": {"a": 4.473, "c": 8.546}, "sites": [["Sr", "1a", 0, 0, 0], ["Ca", "1b", 0, 0, 0.5], ["Cu", "2d", "1/3", "2/3", 0.2691], ["Sb", "2d", "1/3", "2/3", 0.7389]], "relaxed_in": "r²SCAN", "starting_structure": "a calculated one from the Open Quantum Materials Database"}, "values": {"sites": {"Sb": {"isomer_shift_mm_per_s": 2.04, "quadrupole_coupling_mm_per_s": 2.44, "Vzz_1e21_V_per_m2": -5.55, "asymmetry": 0, "Vzz_axis": "along c"}}}, "ground_state": {"method": "r²SCAN", "program": "dft", "energy_above_hull_meV_per_atom": 0, "magnetic_order": "none"}, "notes_on_the_results": {"notes": ["By Löwdin's projections, Sb's valence shell holds 1.53 s and 4.21 p electrons, of which the p orbital along the axis of Vzz holds 1.47 electrons, and the two across it 1.37 each on average. These counts move charge from anions to cations, so they compare only between sites with like neighbours, and to about 0.03 electron. In our tests an imbalance of under 0.2 electron followed the gradient poorly. In a few test crystals an s electron was worth about −19 mm/s of shift, and a p electron +1.", "The remaining notes are on the crystal's structure and ground state.", "The ground state's bands, in r²SCAN, touch or overlap only slightly, and that functional can close a real gap.", "Spin–orbit coupling takes the ground state's density of states at the Fermi level from 0.02 to 0.09 per eV per atom."]}, "run_times": {"this_property": ["r²SCAN single point with electric field gradients (6 atoms, 3,087 k-points): 17 s on 16 vCPUs (AMD EPYC).", "r²SCAN single point with electric field gradients (6 atoms, 1,568 k-points): 27 s on 4 vCPUs (AMD EPYC).", "r²SCAN single point (6 atoms, 726 k-points): 21 s on 4 vCPUs (AMD EPYC).", "Together these used 7.7 vCPU-minutes."]}}